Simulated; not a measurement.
{"formula": "CaVP4O12", "space_group": "C2/c", "property": "electric field gradients and quadrupole couplings", "method": {"name": "r²SCAN+U (U = 1 eV on V)", "program": "dft", "known_error": "In our tests on 74 crystals, none a known magnet or with a U, 83 quadrupole couplings lay typically 10% from the measured ones, but small ones can be far off, and in four salts with nearly degenerate d orbitals Fe's Mössbauer splittings were mostly 1.6 to 3 times too large."}, "notes": ["The gradients are for atoms at rest. Vzz is the tensor's principal value of largest size. A coupling is the size of eQVzz/h, for the isotope's tabulated quadrupole moment Q (Stone, IAEA, INDC(NDS)-0833, 2021). A site's number counts its element's sites in the structure's order.", "The gradients are those of the magnetic state, whose order, uneven filling of the orbitals or slight distortion can give a site a gradient or an asymmetry that the structure's symmetry forbids. Where it makes a site's atoms differ, the largest is given. An NQR line leaves out the hyperfine field of that order, which would split it.", "The remaining notes are on the crystal's structure and ground state.", "In our tests on oxides, the gap in r²SCAN with a U missed measured ones by 0.5 eV on average, and was about as often too wide as too narrow.", "r²SCAN+U can choose the wrong magnetic order, or give one to a crystal that really has none."], "caution": "The crystal's structure or ground state is in some doubt; see the notes after the results.", "values": {"sites": {"Ca": {"Vzz_1e21_V_per_m2": -1.54, "asymmetry": 0.64, "isotope": "43Ca", "quadrupole_coupling_size_MHz": 1.52, "highest_NQR_line_MHz": 0.312}, "V": {"Vzz_1e21_V_per_m2": -1.75, "asymmetry": 0.28, "Vzz_axis": "towards a neighbouring O", "isotope": "51V", "quadrupole_coupling_size_MHz": 2.2, "highest_NQR_line_MHz": 0.468}, "P1": {"Vzz_1e21_V_per_m2": -7.34, "asymmetry": 0.55}, "P2": {"Vzz_1e21_V_per_m2": -6.96, "asymmetry": 0.67}, "O1": {"Vzz_1e21_V_per_m2": 8.15, "asymmetry": 0.11, "isotope": "17O", "quadrupole_coupling_size_MHz": 5.04, "highest_NQR_line_MHz": 1.51}, "O2": {"Vzz_1e21_V_per_m2": 8.69, "asymmetry": 0.33, "isotope": "17O", "quadrupole_coupling_size_MHz": 5.38, "highest_NQR_line_MHz": 1.58}, "O3": {"Vzz_1e21_V_per_m2": 13.6, "asymmetry": 0.37, "isotope": "17O", "quadrupole_coupling_size_MHz": 8.39, "highest_NQR_line_MHz": 2.45}, "O4": {"Vzz_1e21_V_per_m2": 14.1, "asymmetry": 0.25, "isotope": "17O", "quadrupole_coupling_size_MHz": 8.74, "highest_NQR_line_MHz": 2.59}, "O5": {"Vzz_1e21_V_per_m2": 9.15, "asymmetry": 0.3, "isotope": "17O", "quadrupole_coupling_size_MHz": 5.66, "highest_NQR_line_MHz": 1.67}, "O6": {"Vzz_1e21_V_per_m2": 9.32, "asymmetry": 0.06, "isotope": "17O", "quadrupole_coupling_size_MHz": 5.77, "highest_NQR_line_MHz": 1.73}}}, "structure": {"cell": {"a": 12.286, "b": 8.726, "c": 10.083, "beta": 118.83}, "sites": [["Ca", "4e", 0, 0.5491, 0.25], ["V", "4c", 0.25, 0.25, 0], ["P", "8f", 0.0045, 0.2214, 0.4721], ["P", "8f", 0.1908, 0.0034, 0.6947], ["O", "8f", 0.0379, 0.3607, 0.4178], ["O", "8f", 0.0534, 0.2394, 0.9265], ["O", "8f", 0.0841, 0.1164, 0.1703], ["O", "8f", 0.1256, 0.1168, 0.5534], ["O", "8f", 0.2119, 0.4198, 0.8276], ["O", "8f", 0.2311, 0.0834, 0.8393]], "relaxed_in": "r²SCAN+U (U = 1 eV on V)", "starting_structure": "a calculated one from the Materials Project"}, "ground_state": {"method": "r²SCAN+U", "program": "dft", "energy_above_hull_meV_per_atom": 10, "magnetic_order": "ferromagnetic", "kind_of_order_is_decided_in_this_method": false}, "notes_on_the_results": {"notes": ["By Löwdin's projections, V's d orbitals hold 3.51 electrons, and dxy + dx²−y² − (dxz + dyz)/2 − dz² is −0.01, with z along the axis of Vzz. These counts move charge from anions to cations, so they compare only between sites with like neighbours, and to about 0.03 electron. A positive imbalance makes Vzz more positive, but uneven p orbitals, which aren't counted, often outweigh it.", "The remaining notes are on the crystal's structure and ground state.", "The magnetic order is undecided, since the lowest states are too close to rank with confidence.", "The gap depends on the order: in r²SCAN+U and on the same k-points, another state, with opposed spins and no net moment, has a gap that is 0.15 eV wider."]}, "run_times": {"this_property": ["r²SCAN+U single point with electric field gradients (36 atoms, 84 k-points, spin-polarised): 43 s on 16 vCPUs (AMD EPYC).", "r²SCAN+U single point (36 atoms, 84 k-points, spin-polarised): 59 s on 16 vCPUs (AMD EPYC).", "Together these used 27 vCPU-minutes."]}}